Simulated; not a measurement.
{"formula": "Mg3HfZr2N6", "space_group": "C2/m", "property": "phonon spectrum", "method": {"name": "harmonic phonons by finite displacements in r²SCAN", "program": "The DFT code for the forces and phonopy 4.13 for the interpolation, with our own scripts for the force constants and sums", "known_error": "In our tests of r²SCAN on insulators without moments, the highest optical frequency at Γ, without any longitudinal shift, was typically 1.3% from the measured one (91 crystals) and the entropy at 298 K 1.2% (62), with nine in ten within about 6 and 4%, but one soft polar mode was 30% too low."}, "notes": ["The force constants are from frozen waves at 12 distinct wavevectors, on a superlattice that is at least 12 Å across.", "The LO–TO splitting is from Born charges and ε∞ found by perturbation theory with r²SCAN.", "The optical frequencies at Γ are without the shift of the longitudinal modes.", "The sums over the modes are given whether or not the crystal survives to each temperature, and leave out anharmonicity and thermal expansion.", "An instability between the calculated wavevectors could be missed, as could a weak one to a uniform strain.", "The Debye temperature is that of a Debye spectrum with the same mean frequency, and can lie far from the usual one, which rests on the sound waves.", "The dispersion's lines are in the reciprocal axes of the conventional cell, and run from Γ up to the wave that doubles the primitive cell. A point with * is interpolated, which is least sure for the lowest branches, and can make a real mode imaginary. At ζ = 0 the longitudinal modes have their shift for that direction.", "Wavevectors q are in the reciprocal axes of the conventional cell.", "The values leave out spin–orbit coupling.", "The remaining notes are on the crystal's structure and ground state.", "The gap in r²SCAN is typically 20 to 30% too narrow, by our tests."], "values": {"has_imaginary_modes": false, "highest_frequency_cm-1": 682, "optical_frequencies_at_gamma_cm-1": [117, 130, 145, 154, 158, 164, 220, 223, 229, 253, 294, 294, 297, 297, 331, 339, 355, 382, 384, 417, 424, 441, 452, 453, 464, 466, 475, 475, 608, 609, 647, 648, 655], "highest_longitudinal_frequency_at_gamma_cm-1": 676, "frequencies_at_zone_boundary_cm-1": {"q = (1, 0, 1/2)": [72, 74, 108, 124, 136, 145, 187, 191, 191, 222, 225, 237, 267, 286, 287, 295, 320, 339, 344, 366, 367, 381, 410, 416, 471, 471, 473, 475, 521, 526, 573, 576, 648, 662, 672, 673], "q = (0, 0, 1/2)": [78, 99, 104, 129, 142, 150, 152, 181, 201, 201, 232, 234, 236, 302, 319, 321, 325, 326, 345, 348, 387, 388, 404, 458, 469, 469, 476, 477, 480, 537, 543, 629, 635, 649, 664, 672], "q = (1, 0, 0)": [88, 95, 113, 117, 124, 144, 146, 180, 190, 195, 221, 228, 239, 253, 314, 321, 329, 337, 344, 373, 394, 408, 411, 443, 454, 457, 471, 473, 479, 483, 575, 631, 636, 659, 660, 665], "q = (1/2, 1/2, 0)": [96, 121, 132, 133, 166, 205, 226, 240, 254, 258, 262, 272, 305, 315, 317, 331, 359, 378, 408, 439, 439, 443, 450, 452, 456, 459, 483, 485, 506, 506, 547, 550, 575, 649, 653, 661], "q = (1/2, 1/2, 1/2)": [108, 136, 138, 150, 165, 200, 228, 234, 243, 262, 284, 302, 304, 311, 322, 326, 344, 360, 387, 436, 439, 450, 451, 455, 457, 460, 477, 493, 495, 537, 543, 577, 577, 640, 643, 649]}, "dispersion_cm-1": {"(ζ, 0, 0)": {"ζ = 0": [0, 0, 0, 117, 130, 145, 154, 164, 179, 221, 223, 229, 253, 294, 297, 297, 322, 338, 355, 382, 384, 416, 424, 439, 451, 453, 464, 466, 475, 475, 608, 609, 647, 648, 655, 673], "ζ = 1/2*": [61, 64, 86, 117, 120, 145, 148, 171, 189, 210, 211, 236, 253, 263, 301, 312, 329, 339, 356, 366, 397, 401, 427, 442, 446, 459, 469, 471, 474, 477, 588, 621, 643, 653, 659, 672], "ζ = 1": [88, 95, 113, 117, 124, 144, 146, 180, 190, 195, 221, 228, 239, 253, 314, 321, 329, 337, 344, 373, 394, 408, 411, 443, 454, 457, 471, 473, 479, 483, 575, 631, 636, 659, 660, 665]}, "(0, ζ, 0)": {"ζ = 0": [0, 0, 0, 118, 130, 145, 154, 158, 190, 220, 223, 229, 253, 294, 297, 297, 331, 339, 355, 382, 383, 417, 424, 441, 452, 453, 464, 466, 475, 475, 608, 609, 647, 648, 655, 676], "ζ = 1/2*": [97, 124, 131, 140, 154, 210, 225, 243, 248, 261, 266, 269, 308, 317, 317, 319, 371, 378, 420, 427, 437, 439, 444, 455, 458, 466, 479, 482, 506, 512, 534, 567, 569, 649, 657, 657], "ζ = 1": [88, 95, 113, 117, 124, 144, 146, 180, 190, 195, 221, 228, 239, 253, 314, 321, 329, 337, 344, 373, 394, 408, 411, 443, 454, 457, 471, 473, 479, 483, 575, 631, 636, 659, 660, 665]}, "(0, 0, ζ)": {"ζ = 0": [0, 0, 0, 117, 130, 145, 154, 164, 177, 221, 223, 229, 253, 294, 297, 297, 318, 338, 355, 382, 384, 417, 424, 437, 452, 453, 464, 466, 475, 475, 608, 609, 647, 648, 655, 672], "ζ = 1/4*": [51, 65, 99, 111, 132, 147, 156, 177, 186, 200, 216, 233, 277, 286, 299, 301, 329, 340, 353, 355, 390, 400, 423, 438, 454, 466, 472, 473, 477, 494, 582, 622, 644, 649, 658, 674], "ζ = 1/2": [78, 99, 104, 129, 142, 150, 152, 181, 201, 201, 232, 234, 236, 302, 319, 321, 325, 326, 345, 348, 387, 388, 404, 458, 469, 469, 476, 477, 480, 537, 543, 629, 635, 649, 664, 672]}}, "density_of_states": {"bin_width_cm-1": 40, "percent_of_modes": [0, 1, 5, 9, 4, 8, 7, 9, 8, 5, 7, 13, 7, 3, 3, 3, 8, 0]}, "mean_frequency_cm-1": 366, "mean_frequency_by_element_cm-1": {"Mg": 283, "Hf": 152, "Zr": 218, "N": 493}, "debye_temperature_of_the_mean_frequency_K": 703, "widest_gap_cm-1": 0, "zero_point_energy_meV_per_atom": 68.1, "vibrational_free_energy_meV_per_atom": {"50 K": 68, "100 K": 67, "200 K": 60, "298 K": 46, "600 K": -34, "1000 K": -195}, "vibrational_entropy_J_per_K_mol_atoms": {"50 K": 0.7, "100 K": 3.3, "200 K": 10.5, "298 K": 17.3, "600 K": 32.2, "1000 K": 44.4}, "isochoric_heat_capacity_J_per_K_mol_atoms": {"50 K": 1.8, "100 K": 6.5, "200 K": 14.6, "298 K": 19.0, "600 K": 23.2, "1000 K": 24.3}, "isochoric_specific_heat_at_298_K_J_per_g_K": 0.439, "mean_on_site_force_constant_N_per_m": {"Mg": 124, "Hf": 314, "Zr": 314, "N": 210}, "rms_displacement_along_one_axis_at_298_K_Å": {"Mg": 0.074, "Hf": 0.055, "Zr": 0.056, "N": 0.062}, "rms_displacement_along_one_axis_at_0_K_Å": {"Mg": 0.052, "Hf": 0.027, "Zr": 0.032, "N": 0.051}, "rms_displacement_by_axis_at_298_K_Å": {"Mg": {"a": 0.072, "b": 0.077, "c": 0.071}, "Hf": {"a": 0.057, "b": 0.051, "c": 0.058}, "Zr": {"a": 0.059, "b": 0.052, "c": 0.06}, "N": {"a": 0.062, "b": 0.061, "c": 0.062}}}, "structure": {"cell": {"a": 13.804, "b": 3.203, "c": 6.319, "beta": 102.13}, "sites": [["Mg", "2a", 0, 0, 0], ["Mg", "4i", 0.3338, 0, 0.6666], ["Hf", "2c", 0, 0, 0.5], ["Zr", "4i", 0.3335, 0, 0.1674], ["N", "4i", 0.1631, 0, 0.5884], ["N", "4i", 0.1691, 0, 0.0769], ["N", "4i", 0.4979, 0, 0.2587]], "relaxed_in": "r²SCAN", "starting_structure": "a calculated one from the Alexandria database"}, "ground_state": {"method": "r²SCAN", "program": "dft", "energy_above_hull_meV_per_atom": 13, "magnetic_order": "none"}, "notes_on_the_results": {"notes": ["The zone's boundary is listed only where a wave doubles the cell. The softest mode there has 62% of its kinetic energy on Hf and 33% on Zr, and moves the atoms mostly along b. Hf moves furthest.", "The spectrum has no gap wider than 6 cm⁻¹."]}, "run_times": {"this_property": ["r²SCAN single point, 29 runs (12 atoms, 192 k-points): 23 to 51 s each on 4 vCPUs (Intel Xeon), summing to 21 min.", "r²SCAN single point, 162 runs: from 16 s (24 atoms, 96 k-points) to 3.2 min (72 atoms, 32 k-points) on 16 vCPUs (Intel Xeon), summing to 2.4 h.", "r²SCAN DFPT permittivity and Born charges with their ground state (12 atoms, 120 k-points, further k-points of its own for the field's response): 40 s on 16 vCPUs (Intel Xeon).", "phonopy, phonon spectrum and thermal properties from given force constants (12 atoms): 22 s on 4 vCPUs (Intel Xeon).", "phonopy, phonon density of states from given force constants (12 atoms): 11 s on 4 vCPUs (Intel Xeon).", "phonopy, phonon dispersion from given force constants (12 atoms): 3 s on 4 vCPUs (Intel Xeon).", "Together these used 40 vCPU-hours."]}}